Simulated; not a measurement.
{"formula": "Ca6N3IF2", "space_group": "P-3m1", "property": "refractive index and optical absorption", "method": {"name": "r²SCAN by independent particles, moved to HSE06's gap, without excitons, local fields, phonons or spin–orbit coupling", "program": "dft", "known_error": "In our tests on 54 crystals with direct gaps over 1.2 eV, it missed the refractive index measured below the gap by 3% on average, while Abbe numbers were about a quarter too high, and absorption near the edge was often only half the measured."}, "notes": ["If p, d or f levels of I form a band edge, spin–orbit coupling mixes them, which can brighten a weak or forbidden transition, though not one that parity forbids, and can shrink the spread between polarisations.", "The onsets share the error of HSE06's gap. In our tests on 150 semiconductors to which it gave 1 to 4 eV, HSE06 missed the measured gap by 0.3 eV on average, and was up to about 1 eV too narrow in ionic ones.", "The remaining notes are on the crystal's structure and ground state.", "The gap in r²SCAN is typically 20 to 30% too narrow, by our tests.", "With spin–orbit coupling a gap in r²SCAN is usually too narrow, so it needn't be nearer the real one than the gap without."], "caution": "Some of these results are doubtful; see the notes after them.", "structure": {"cell": {"a": 3.63, "c": 18.588}, "sites": [["Ca", "2c", 0, 0, 0.2346], ["Ca", "2d", "1/3", "2/3", 0.0659], ["Ca", "2d", "1/3", "2/3", 0.6336], ["N", "1a", 0, 0, 0], ["N", "2d", "1/3", "2/3", 0.3004], ["I", "1b", 0, 0, 0.5], ["F", "2d", "1/3", "2/3", 0.8498]], "relaxed_in": "r²SCAN", "starting_structure": "a calculated one, made by putting other elements into a structure from the Materials Project or the Crystallography Open Database and relaxing it with the learned potential PET-OMat"}, "values": {"refractive_index_at_long_wavelengths": 2.13, "electronic_permittivity": 4.53, "refractive_index_at_589_nm": 2.24, "refractive_index_at_589_nm_by_polarisation": {"across c": 2.23, "along c": 2.26}, "birefringence_at_long_wavelengths": 0.032, "birefringence_at_589_nm": 0.033, "abbe_number": null, "onset_of_direct_absorption_at_1_per_μm_eV": 3.05, "onset_above_band_gap_eV": 0.36, "onset_of_direct_absorption_at_10_per_μm_eV": 3.55, "direct_absorption_at_589_nm_per_μm": 0, "efficiency_of_an_ideal_solar_cell_0.5_μm_thick_by_direct_absorption_percent": 4.7}, "ground_state": {"method": "r²SCAN", "program": "dft", "energy_above_hull_meV_per_atom": 28, "magnetic_order": "none"}, "notes_on_the_results": {"notes": ["Every transition is moved up by 0.48 eV, which makes the least direct gap 2.70 eV, as in HSE06. That is also its band gap.", "The transition across r²SCAN's least direct gap, at Γ, is weak: its Kane energy 2|p|²/m is 0.45 eV, as a mean over polarisations (0.68 across c and 0.00 along c). That is summed over the 2 transitions within about 0.03 eV of the lowest. The first transition at that point whose mean Kane energy is 1 eV or more lies 1.13 eV higher.", "Direct absorption that is under 1 per μm, but can still matter in a thick piece, begins at the least direct gap of 2.70 eV.", "Some polarisation reaches 1 per μm at 3.03 eV, and at 3.45 eV all of them do, a spread of 0.42 eV. By axis, it is first reached at 3.03 eV across c and 3.45 eV along c.", "Up to 10 eV, the mean ε₂, smoothed by 0.1 eV, has 5 peaks, of which the lowest in energy and the most prominent are 4.7 at 4.6 eV, 4.8 at 5.0 eV, 6.1 at 7.5 eV and 6.0 at 8.7 eV.", "The mean index rises by 0.1032 from 656 to 486 nm, for an Abbe number of 12.0, which doesn't count, since the crystal absorbs at or near those wavelengths.", "Sunlight (AM1.5G) offers 4.0 mA/cm² above the band gap of 2.70 eV, of which a film 500 nm thick on a mirror, with no reflection at its front, absorbs 2.2. With only the radiative loss of a perfect absorber with that gap, a film's efficiency would be 4.7%.", "Spin–orbit coupling, which is left out, narrows the least direct gap by 0.37 eV, and may move the onsets by as much. A solar cell's efficiency could be far from this one."]}, "run_times": {"this_property": ["HSE06 single point with band energies (12 atoms, 98 k-points, bands at 4 k-points): 59 s on 16 vCPUs (Intel Xeon).", "r²SCAN single point with independent-particle optics (12 atoms, 144 k-points, 126 bands, k·p interpolation between the k-points): 95 s on 4 vCPUs (Intel Xeon).", "r²SCAN single point with independent-particle optics (12 atoms, 144 k-points, 1 k-point for the optics, 49 empty bands): 27 s on 4 vCPUs (Intel Xeon).", "Together these used 24 vCPU-minutes."]}}